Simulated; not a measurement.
{"formula": "AuTeI", "space_group": "P2_1/c", "property": "band gap under pressure", "method": {"name": "r²SCAN+rVV10, from cells of slightly less and more volume with the shape and atoms relaxed, at 0 K", "program": "dft", "known_error": "In our tests of r²SCAN on nine mostly stiff crystals without moments, the gap's dE/d ln V was on average 1.0 eV from the measured one and its dE/dP 7 meV per GPa, though a soft crystal's error per GPa can be many times that."}, "notes": ["Its molecules, chains or layers are only weakly bound to one another, so the modulus, and any slope per GPa, is rough.", "The slopes leave out spin–orbit coupling, which can change them.", "The remaining notes are on the crystal's structure and ground state.", "With spin–orbit coupling a gap in r²SCAN+rVV10 is usually too narrow, so it needn't be nearer the real one than the gap without."], "caution": "Some of these results are doubtful; see the notes after them.", "structure": {"cell": {"a": 7.282, "b": 7.672, "c": 7.309, "beta": 105.5}, "sites": [["Au", "4e", 0.0312, 0.1372, 0.2663], ["Te", "4e", 0.1764, 0.634, 0.9862], ["I", "4e", 0.3214, 0.0899, 0.1063]], "relaxed_in": "r²SCAN+rVV10", "starting_structure": "a measured one from the Crystallography Open Database"}, "values": {"gap_slope_with_pressure_meV_per_GPa": -104, "gap_slope_with_log_volume_eV": 1.71, "least_direct_gap_slope_with_log_volume_eV": null, "hydrostatic_bulk_modulus_GPa": 16.5}, "ground_state": {"method": "r²SCAN+rVV10", "program": "dft", "energy_above_hull_meV_per_atom": 0, "band_gap_eV": 1.05, "band_gap_with_spin_orbit_eV": 0.87, "magnetic_order": "none"}, "notes_on_the_results": {"notes": ["With 2% less and more volume (steps of 0.02 in ln V), and the shape and atoms relaxed, the pressure changes by +0.35 and −0.31 GPa, which is a bulk modulus of 16.5 GPa. Each 1% of volume changes a by 0.83%, b by 0.30% and c by −0.09%, and the angles too.", "The r²SCAN+rVV10 gap changes by −37 meV when squeezed and by +32 meV when stretched, so dE/d ln V is 1.71 eV and dE/dP is −103.9 meV per GPa.", "The least direct gap changes by −40 meV when squeezed and by +22 meV when stretched. Those make no single slope. The squeezed side alone gives a dE/d ln V of 2.02 eV and the stretched side 1.09, and neither counts as a result.", "The remaining notes are on the crystal's structure and ground state.", "In our tests on compounds of Rh, Ir, Pd, Pt or Au with oxygen or a halogen, so narrow a gap in r²SCAN+rVV10 was typically 45 to 65% narrower than HSE06's, which may itself be too wide."]}, "run_times": {"this_property": ["r²SCAN+rVV10 relaxation in a fixed cell, 7 runs (12 atoms, 5×5×5 k-mesh): from 16 s (1 step) to 39 s (5 steps) on 16 vCPUs (AMD EPYC), summing to 3.4 min.", "r²SCAN+rVV10 single point with band energies, 3 runs (12 atoms, bands at 38 k-points): from 9 s (30 k-points) to 11 s (24 k-points) on 16 vCPUs (AMD EPYC), summing to 31 s.", "Together these used 63 vCPU-minutes."]}}